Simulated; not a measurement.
{"subject": "A step of wet etching: the Ge–H bond of Ge(GeH₃)₃–H, attacked in water by H₃O⁺ (hydrolysis), with 3 further water molecules", "context": "The cluster is a free molecule that stands for one site of germanium, with no lattice to hold it. The etchant is met in acid baths. Clusters and etchants are crossed systematically, so this needn't be a workable etch, and one step's rate isn't a film's etch rate.", "cluster_smiles": "[GeH3][Ge:1]([GeH3])([GeH3])[H:2]", "etchant_smiles": "[OH3+:3]", "numbered_atoms": "1 is the centre, 2 leaves it, and 3 or an atom like it attacks. Protons on N, O, S and halogens are free to move, so the names are of the starting forms.", "total_charge": 1, "method": {"search": "A learned potential (OrbMol-v2), with a correction for the solvent that we fitted to DFT, searched at random for the complexes, intermediates and saddles, with protons passing directly or by way of the other molecules. It kept only paths on which the named etchant breaks the named bond, though a water may bind the centre too, and which leave the cluster's other bonds whole. So an attack by another of the molecules, on another bond or on a capping group may be faster. Most of that search ran on a quicker network that we taught to copy the potential, which then refined the lowest. All structures are closed shells, so no path by way of radicals, or of the solid's own electrons and holes, was searched.", "structures_and_vibrations": "B3LYP-D4 in PySCF, in a C-PCM continuum of water with SMD's radii (but at least 2 Å for metals), then converged the lowest candidates, followed each saddle downhill to both its ends by relaxations in short steps, and gave the vibrations, by differences of its forces. Its basis is def2-SVP on H to F, and def2-TZVP on heavier atoms without the main groups' f functions, with diffuse functions on N, chalcogens and halogens. Every structure, vibration and energy here is from DFT or beyond. ", "energies": "Final energies are single points by PySCF, in the def2-TZVPD basis with density fitting, in SMD's continuum of water at 25 °C, with SMD18's radii for Br and I and at least 2 Å for each metal. Elements past Kr have def2's scalar-relativistic core potentials, and there is no other relativity, no spin–orbit coupling and no counterpoise correction. The second continuum is C-PCM, with 1.2 times the van der Waals radii (1.32 Å for H, and at least 2.4 Å for metals) and no surface tensions. The values in a vacuum are on the same structures. There most ions with two or more negative charges don't bind their last electrons, which only the basis holds in. CCSD(T) is a composite estimate of its basis limit in a vacuum, with ωB97M-V's solvation energy added: Hartree–Fock in quadruple zeta, MP2's correlation extrapolated from triple and quadruple zeta (both by PySCF), and Psi4's DLPNO-CCSD(T) less its local MP2 in triple zeta, with its normal cut-offs, but for a tight one on pairs and looser ones on triples. The bases are jun-cc-pV(n+d)Z for H, B to F and Al to Cl, cc-pwCVnZ for the d block, and aug-cc-pwCVnZ less its highest diffuse shell for the heavier p block, with core potentials from Cu on. The d block's outer cores and the heavier p block's d shells are correlated, and other cores are frozen. On 14 small reactions of ours, the local approximation was 0.014 eV (0.6% of their mean size) from canonical CCSD(T) on average, and at most 0.04 eV (3%), and bound every complex a little too weakly.", "charges_and_bond_orders": "Charges, Wiberg's bond orders (both in intrinsic atomic orbitals) and frontier levels are ωB97M-V's in SMD. Atoms are numbered by their lines in that point's own structure, and angles are in degrees.", "free_energies": "A free energy adds to each method's energy the zero-point and thermal terms of a rigid rotor and harmonic oscillator, with Grimme's free-rotor entropy for soft modes, at 1 mol/L. Each state is the lowest arrangement that was found for it, with no symmetry number or entropy of conformers, so values are for one bond. Changes of conformer and of hydrogen bonds, the moves of protons away from an intermediate's centre or within the reactants' and products' complexes, and a metal's uptake of water are all taken to be fast.", "barriers_and_rates": "The barrier is the largest rise in free energy along the path, from the separate reactants, their complex, or any intermediate that is reached before that rise's top. B3LYP-D4, with estimated thermal terms, judges which minima off the path are so reached. But where such a minimum seemed deep enough to raise the barrier, and its way in lay within about 30 kJ/mol of that top, ωB97M-V at 25 °C settles it for all methods. Every method's barrier is along the path that is lowest by ωB97M-V, which needn't be its own lowest. Rates are Eyring's, with no tunnelling or recrossing. The continuum is that of pure water at 25 °C at every temperature, which is a rough stand-in for a hot or concentrated bath, and its own entropy is counted in the energy. Bringing molecules together costs a gas's entropy here, so a barrier from the separate reactants probably grows too fast with temperature, by roughly 15 kJ/mol in 100 K, and these rates give no reliable activation energy."}, "known_errors": "These calculations missed their check against measurements, in every method. On 31 measured rates of molecules in water, ωB97M-V's barriers are 13 kJ/mol (17%) off on average, which is over a hundredfold in rate. It orders 49 of 53 clearly different pairs of molecules' rates rightly, but its differences are about as far off as the measured ones are large. Against 19 etch rates of Si, Ge and their compounds, each taken as one site's barrier, it's 27 kJ/mol (30%) off, and orders only 16 of 21 clear pairs rightly, so it doesn't predict selectivities. Its 22 activation energies are 30 kJ/mol (51%) too low on average. No molecule tested an oxidation, fluoride's attack on Si, or any bond of Si or Ge but Si–O, and nothing tested HfO₂, ZrO₂, a low-k film or any III–V compound but AlN. For bonds of Ge, ωB97M-V rightly makes SiGe slower than Si in TMAH, but with a barrier 40 kJ/mol (46%) too high. That of Ge in H₂O₂ is 57 (83%) too high, which wrongly makes it slower than Si there, though it really etches far faster. Water's own path also runs in such a bath, so a barrier above water's doesn't mean that this etchant slows the step. In our own tests, three new searches in place of the one, with an earlier and less thorough way of following them up, moved 102 barriers by 4 kJ/mol (6%) on average, 13 of them by over 10, and by at most 26. Converging and vibrating the structures again in a triple-zeta basis on every atom moved 21 smaller cases' barriers by 1.2 kJ/mol (1.4%) on average, and by at most 4. The forces leave out the grid's response. Adding it, on a finer grid, moved 34 structures' free energies by 0.3 kJ/mol on average (0.4% of a typical barrier), and by at most 3.", "separate_reactants": {"about": "The zero of every level is the cluster alone at 1 mol/L, and the etchant together with its waters at 1 mol/L, each in the continuum.", "cluster": {"centre": "Ge2", "centre's_charge": 0.02, "centre's_neighbours": [{"atoms": "Ge2–H8", "group": "H, which leaves", "length_ang": 1.548, "bond_order": 0.96, "charge": -0.07}, {"atoms": "Ge2–Ge1", "group": "GeH₃", "length_ang": 2.437, "bond_order": 0.99, "charge": 0.28, "angle_from_the_leaving_atom": 109}, {"atoms": "Ge2–Ge3", "group": "GeH₃", "length_ang": 2.438, "bond_order": 0.99, "charge": 0.28, "angle_from_the_leaving_atom": 109}, {"atoms": "Ge2–Ge4", "group": "GeH₃", "length_ang": 2.438, "bond_order": 0.99, "charge": 0.28, "angle_from_the_leaving_atom": 109}], "highest_filled_eV": -9.278, "lowest_empty_eV": 1.232}, "etchant_with_its_waters": {"molecules": "H₃O⁺ + 3 H₂O", "highest_filled_eV": -12.24, "imaginary_modes_counted_as_real_per_cm": ["30i"]}}, "mechanism": "direct: no adduct of the new group was found to lie on the path", "lowest_path_found": [{"point": "the reactants' complex", "molecules": "Ge₄H₁₀ + H₃O⁺ + 3 H₂O", "free_energy_at_25_C_kJ_per_mol": {"ωB97M-V": 35.6, "PBE0-D3(BJ)": 30.5, "r²SCAN-D4": 35.4, "LC-ωPBE-D3(BJ)": 33.1, "ωB97M-V in C-PCM": 59.5}, "energy_without_thermal_terms_by_ωB97M-V_kJ_per_mol": -27.8, "centre": "Ge2", "centre's_charge": 0.02, "centre's_neighbours": [{"atoms": "Ge2–H5", "group": "H, which leaves", "length_ang": 1.548, "bond_order": 0.96, "charge": -0.07}, {"atoms": "Ge2–Ge1", "group": "GeH₃", "length_ang": 2.438, "bond_order": 0.99, "charge": 0.28, "angle_from_the_leaving_atom": 109}, {"atoms": "Ge2–Ge3", "group": "GeH₃", "length_ang": 2.441, "bond_order": 0.99, "charge": 0.29, "angle_from_the_leaving_atom": 108}, {"atoms": "Ge2–Ge4", "group": "GeH₃", "length_ang": 2.438, "bond_order": 0.99, "charge": 0.28, "angle_from_the_leaving_atom": 109}]}, {"point": "saddle 1", "what": "Between the two ends of its descents, Ge2–O8 forms, Ge2–H5 breaks, H22 moves from O7 to H5 and H23 moves from O9 to O7.", "unstable_mode_per_cm": "701i", "that_mode_mostly_changes": ["O7–H22", "H5–H22"], "free_energy_at_25_C_kJ_per_mol": {"ωB97M-V": 143.2, "PBE0-D3(BJ)": 142.3, "r²SCAN-D4": 134.6, "LC-ωPBE-D3(BJ)": 149.6, "ωB97M-V in C-PCM": 156.3}, "energy_without_thermal_terms_by_ωB97M-V_kJ_per_mol": 86.5, "centre": "Ge2", "centre's_charge": 0.2, "centre's_neighbours": [{"atoms": "Ge2–H5", "group": "H₂, which leaves", "length_ang": 1.807, "bond_order": 0.39, "charge": -0.11}, {"atoms": "Ge2–Ge1", "group": "GeH₃", "length_ang": 2.449, "bond_order": 0.96, "charge": 0.33, "angle_from_the_leaving_atom": 94}, {"atoms": "Ge2–Ge3", "group": "GeH₃", "length_ang": 2.451, "bond_order": 0.97, "charge": 0.32, "angle_from_the_leaving_atom": 94}, {"atoms": "Ge2–Ge4", "group": "GeH₃", "length_ang": 2.449, "bond_order": 0.97, "charge": 0.32, "angle_from_the_leaving_atom": 91}, {"atoms": "Ge2–O8", "group": "OH₂", "length_ang": 2.497, "bond_order": 0.17, "charge": -0.74, "hydrogen_bonds_accepted": 0, "angle_from_the_leaving_atom": 176}], "other_changing_bonds": [{"atoms": "H5–H22", "length_ang": 0.931, "bond_order": 0.47}, {"atoms": "O7–H22", "length_ang": 1.38, "bond_order": 0.29}]}, {"point": "the products' complex", "molecules": "Ge₄H₁₁O⁺ + H₂ + 3 H₂O", "free_energy_at_25_C_kJ_per_mol": {"ωB97M-V": 29.5, "PBE0-D3(BJ)": 34.1, "r²SCAN-D4": 30.2, "LC-ωPBE-D3(BJ)": 34.9, "ωB97M-V in C-PCM": 46.4}, "energy_without_thermal_terms_by_ωB97M-V_kJ_per_mol": -13.1, "centre": "Ge2", "centre's_charge": 0.39, "centre's_neighbours": [{"atoms": "Ge2–H5", "group": "H₂, which leaves", "length_ang": 5.06, "bond_order": 0, "charge": 0.01}, {"atoms": "Ge2–Ge1", "group": "GeH₃", "length_ang": 2.441, "bond_order": 0.97, "charge": 0.32}, {"atoms": "Ge2–Ge3", "group": "GeH₃", "length_ang": 2.447, "bond_order": 0.97, "charge": 0.29}, {"atoms": "Ge2–Ge4", "group": "GeH₃", "length_ang": 2.443, "bond_order": 0.97, "charge": 0.31}, {"atoms": "Ge2–O8", "group": "OH₂", "length_ang": 1.949, "bond_order": 0.57, "charge": -0.68, "hydrogen_bonds_accepted": 0}], "imaginary_modes_counted_as_real_per_cm": ["64i", "42i"]}], "barrier": {"at_25_C_kJ_per_mol": {"ωB97M-V": 143.2, "PBE0-D3(BJ)": 142.3, "r²SCAN-D4": 134.6, "LC-ωPBE-D3(BJ)": 149.6, "ωB97M-V in C-PCM": 156.3}, "range_over_the_methods_kJ_per_mol": 21.7, "that_range_as_percent_of_ωB97M-V's_barrier": 15, "by_ωB97M-V_it_runs": "from the separate reactants to saddle 1", "its_parts_by_ωB97M-V_kJ_per_mol": {"energy_in_a_vacuum": 65.3, "the_continuum": 21.3, "zero_point_energy": 0.6, "thermal_enthalpy": -0.3, "minus_T_times_entropy": 56.4}, "the_same_rise_by_the_structures'_B3LYP-D4_kJ_per_mol": 140.4}, "rates": [{"celsius": 25, "barrier_by_ωB97M-V_kJ_per_mol": 143.2, "log10_of_the_rate_per_second_with_1_mol_per_L_of_etchant": {"ωB97M-V": -12.3, "PBE0-D3(BJ)": -12.1, "r²SCAN-D4": -10.8, "LC-ωPBE-D3(BJ)": -13.4, "ωB97M-V in C-PCM": -14.6}, "log10_of_the_dilute_rate_constant_from_the_separate_reactants_by_ωB97M-V_L_per_mol_s": -12.3}, {"celsius": 80, "barrier_by_ωB97M-V_kJ_per_mol": 153.3, "log10_of_the_rate_per_second_with_1_mol_per_L_of_etchant": {"ωB97M-V": -9.8, "PBE0-D3(BJ)": -9.7, "r²SCAN-D4": -8.5, "LC-ωPBE-D3(BJ)": -10.8, "ωB97M-V in C-PCM": -11.7}}, {"celsius": 160, "barrier_by_ωB97M-V_kJ_per_mol": 167.7, "log10_of_the_rate_per_second_with_1_mol_per_L_of_etchant": {"ωB97M-V": -7.3, "PBE0-D3(BJ)": -7.1, "r²SCAN-D4": -6.2, "LC-ωPBE-D3(BJ)": -8.0, "ωB97M-V in C-PCM": -8.8}}], "net_reaction": {"about": "That bond's reaction with the neutral reagent, between separate molecules in the continuum with no explicit water, each at 1 mol/L but for water, which is pure. Against eight measured equilibria, ωB97M-V's net reactions are 28 kJ/mol (109%) too favourable for the four in which HF replaces a borate's OH, and 6 (47%) off on average for the rest.", "smiles": "O + [GeH3][GeH]([GeH3])[GeH3] >> [H][H] + [OH][Ge]([GeH3])([GeH3])[GeH3]", "free_energy_at_25_C_kJ_per_mol": {"ωB97M-V": 9.2, "PBE0-D3(BJ)": 14.6, "r²SCAN-D4": 3.7, "LC-ωPBE-D3(BJ)": 13.9, "CCSD(T)": 12.6, "ωB97M-V in C-PCM": 7.8}, "energy_without_thermal_terms_by_ωB97M-V_kJ_per_mol": 23.7}, "other_saddles_or_held_points": {"about": "These are the structures' own B3LYP-D4 energies, with no thermal terms, above the reactants' complex. None is on the paths above.", "list": [{"between": ["the products' complex", "an intermediate with the bond broken and nothing in its place"], "is_a_saddle": false, "energy_kJ_per_mol": 112.6, "changing_bonds_ang": ["Ge–O 3.46"]}, {"between": ["the reactants' complex", "a side reaction's product"], "is_a_saddle": true, "energy_kJ_per_mol": 122.1, "changing_bonds_ang": ["Ge–H 2.05", "Ge–H 2.05", "H–O 2.91", "O–H 3.00"]}]}, "starts_in_the_search": 10060, "series": ["Ge–H, with H or GeH₃ on the centre, in which what changes is the number of GeH₃ groups on the centre", "Ge–H, with OH or GeH₃ on the centre, in which what changes is the number of GeH₃ groups on the centre", "Ge–H, with F or GeH₃ on the centre, in which what changes is the number of GeH₃ groups on the centre", "Ge–H, with SiH₃ or GeH₃ on the centre, in which what changes is the number of GeH₃ groups on the centre", "M–H with three M′H₃ groups, in which what changes is the elements M and M′", "Ge(GeH₃)₃–H with each etchant"], "structures_ang": {"the separate cluster": ["Ge -1.952 -0.707 1.010", "Ge -0.328 0.468 -0.377", "Ge 1.312 1.591 1.034", "Ge 0.790 -1.099 -1.873", "H -2.678 0.264 1.966", "H -1.239 -1.776 1.866", "H -3.017 -1.417 0.147", "H -1.069 1.530 -1.226", "H 0.633 2.601 1.985", "H 2.067 0.556 1.895", "H 2.350 2.356 0.183", "H 1.827 -0.380 -2.762", "H 1.528 -2.177 -1.052", "H -0.224 -1.810 -2.795"], "the reactants' complex": ["Ge -0.035 -2.312 0.870", "Ge 0.459 0.038 1.290", "Ge 0.872 0.340 3.677", "Ge 2.406 0.813 0.045", "H -0.770 0.899 0.908", "O -1.536 0.499 -2.407", "O 0.446 -1.056 -2.934", "O -2.984 -0.581 -0.563", "O -0.534 2.694 -1.505", "H 1.162 -3.183 1.307", "H -0.318 -2.611 -0.618", "H -1.274 -2.756 1.676", "H 2.100 -0.485 4.115", "H 1.147 1.823 4.009", "H -0.340 -0.123 4.514", "H 2.187 0.785 -1.483", "H 3.623 -0.079 0.367", "H 2.756 2.265 0.437", "H -2.100 0.061 -1.675", "H -0.745 -0.121 -2.614", "H -1.158 1.376 -2.040", "H 1.257 -0.603 -2.646", "H 0.374 -1.824 -2.340", "H -2.907 -1.550 -0.585", "H -2.609 -0.325 0.296", "H -1.155 3.440 -1.536", "H -0.325 2.577 -0.563"], "saddle 1": ["Ge 2.020 -0.633 -0.857", "Ge 0.468 0.920 0.228", "Ge -1.918 0.707 0.748", "Ge 1.530 2.826 1.340", "H 0.180 1.896 -1.265", "O -0.690 -2.516 0.957", "O -0.977 0.573 -2.765", "O 0.890 -0.569 2.187", "O -1.061 -1.926 -1.828", "H 1.776 -2.084 -0.420", "H 1.898 -0.511 -2.386", "H 3.437 -0.205 -0.424", "H -2.065 0.387 2.246", "H -2.557 2.078 0.451", "H -2.624 -0.371 -0.086", "H 2.867 3.159 0.652", "H 1.791 2.456 2.812", "H 0.602 4.053 1.278", "H -0.292 -3.400 0.994", "H -1.562 -2.623 1.369", "H -0.931 -2.080 -0.866", "H -0.289 1.339 -1.847", "H -1.017 -0.360 -2.390", "H 0.337 -1.336 1.906", "H 0.457 -0.220 2.982", "H -1.891 0.903 -2.755", "H -0.378 -2.462 -2.261"], "the products' complex": ["Ge 3.270 0.018 0.617", "Ge 0.894 0.307 1.097", "Ge -0.457 -1.732 1.054", "Ge 0.277 1.901 2.843", "H 1.693 -2.766 -2.842", "O -0.092 -0.226 -2.532", "O -2.729 -0.393 -1.687", "O 0.310 1.279 -0.489", "O -2.170 1.925 -0.282", "H 3.430 -0.783 -0.688", "H 3.944 1.395 0.470", "H 3.911 -0.755 1.783", "H -0.141 -2.558 -0.206", "H -0.127 -2.562 2.309", "H -1.952 -1.362 1.065", "H 0.671 1.308 4.207", "H 1.012 3.236 2.622", "H -1.246 2.132 2.798", "H -1.039 -0.418 -2.331", "H 0.258 0.677 -1.317", "H 0.366 -1.081 -2.482", "H -2.885 -1.136 -1.080", "H -3.455 -0.432 -2.330", "H -0.651 1.618 -0.373", "H 1.879 -2.559 -2.133", "H -2.524 1.124 -0.737", "H -2.446 1.843 0.645"]}, "run_times": ["search by a learned potential (OrbMol-v2) plus a model of solvation (27 atoms): 795 s on 32 vCPUs (AMD EPYC).", "convergence of saddles, with the descents to their ends, by B3LYP-D4 in C-PCM water, in PySCF, 3 runs (27 atoms): 1,443 to 5,765 s each on 8 vCPUs (AMD EPYC).", "relaxation of the lowest candidates by B3LYP-D4 in C-PCM water, in PySCF, 5 runs (14 to 27 atoms): 34 to 1,818 s each on 8 vCPUs (AMD EPYC, Intel Xeon).", "vibrations by B3LYP-D4 in C-PCM water, in PySCF, 4 runs (27 atoms): 706 to 1,128 s each on 32 vCPUs (AMD EPYC, Intel Xeon).", "search by a learned potential (OrbMol-v2) plus a model of solvation, 3 runs (13 to 15 atoms): 23 to 310 s each on 16 vCPUs (AMD EPYC).", "vibrations by B3LYP-D4 in C-PCM water, in PySCF, 2 runs (14 to 15 atoms): 192 to 257 s each on 16 vCPUs (AMD EPYC).", "relaxation of the lowest candidates by B3LYP-D4 in C-PCM water, in PySCF, 3 runs (2 to 13 atoms): 12 to 107 s each on 4 vCPUs (AMD EPYC).", "vibrations by B3LYP-D4 in C-PCM water, in PySCF, 3 runs (2 to 13 atoms): 4 to 149 s each on 4 vCPUs (AMD EPYC, Intel Xeon).", "search by a learned potential (OrbMol-v2) plus a model of solvation, 2 runs (2 to 3 atoms): 10 to 13 s each on 4 vCPUs (AMD EPYC).", "def2-TZVPD single points in PySCF, in four functionals in SMD water, and in ωB97M-V also in C-PCM and a vacuum, 8 runs (2 to 27 atoms): 5 to 1,251 s each on 4 vCPUs (AMD EPYC, Intel Xeon)."]}